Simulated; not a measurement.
{"formula": "HfMnCo2", "space_group": "Fm-3m", "property": "magnetocrystalline anisotropy and orbital moments", "method": {"name": "r²SCAN with spin–orbit coupling, by second variation with a local stand-in for r²SCAN's exchange–correlation kernel in the spins' response", "program": "dft", "known_error": "We haven't tested its orbital moments against measurements."}, "notes": ["Orbital moments are means over a site's atoms, within atomic spheres, in second variation, and positive where parallel to the atom's spin.", "The finest k-mesh has 729 points, with 44 empty bands and a smearing of 0.1 eV.", "The remaining notes are on the crystal's structure and ground state.", "r²SCAN can give a metal moments that are too large, or that the real one lacks, and can choose the wrong order."], "structure": {"cell": {"a": 6.04}, "sites": [["Hf", "4a", 0, 0, 0], ["Mn", "4b", 0.5, 0.5, 0.5], ["Co", "8c", 0.25, 0.25, 0.25]], "relaxed_in": "r²SCAN", "starting_structure": "a calculated one from the Alexandria database"}, "values": {"anisotropy_constant_MJ_per_m3": null, "spin_magnetisation_T": 1.08, "orbital_moments_μB": {"spins along a": {"Hf": -0.012, "Mn": 0.01, "Co": 0.044}}}, "ground_state": {"method": "r²SCAN", "program": "dft", "energy_above_hull_meV_per_atom": 0, "magnetic_order": "ferromagnetic"}, "notes_on_the_results": {"notes": ["Spin–orbit coupling is added to the collinear state by second variation. In r²SCAN the spin moments within atomic spheres are Hf −0.32, Mn 3.48, Co 1.28 μB.", "The crystal and its order are cubic, so to second order in the coupling no direction is favoured. The fourth-order constant that is left isn't calculated. In a metal it is usually some hundredths of a MJ/m³, but can be much more where an atom has a large orbital moment."]}, "run_times": {"this_property": ["r²SCAN single point with force-theorem magnetic anisotropy (4 atoms, 9×9×9 k-mesh, spin-polarised): 20 s on 4 vCPUs (AMD EPYC)."]}}